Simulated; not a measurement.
{"formula": "NaAuI2", "space_group": "R-3m", "property": "refractive index and optical absorption", "method": {"name": "r²SCAN+rVV10 by independent particles, moved to HSE06's gap, without excitons, local fields, phonons or spin–orbit coupling", "program": "dft", "known_error": "In our tests on 54 crystals with direct gaps over 1.2 eV, it missed the refractive index measured below the gap by 3% on average, while Abbe numbers were about a quarter too high, and absorption near the edge was often only half the measured."}, "notes": ["If p, d or f levels of Au and I form a band edge, spin–orbit coupling mixes them, which can brighten a weak or forbidden transition, though not one that parity forbids, and can shrink the spread between polarisations.", "The onsets share the error of HSE06's gap. In our tests on 150 semiconductors to which it gave 1 to 4 eV, HSE06 missed the measured gap by 0.3 eV on average, and was up to about 1 eV too narrow in ionic ones.", "The remaining notes are on the crystal's structure and ground state.", "In our tests on compounds of Rh, Ir, Pd, Pt or Au with oxygen or a halogen, the gap in r²SCAN+rVV10 was typically 30 to 50% narrower than HSE06's, which may itself be too wide.", "With spin–orbit coupling a gap in r²SCAN+rVV10 is usually too narrow, so it needn't be nearer the real one than the gap without."], "caution": "Some of these results are doubtful; see the notes after them.", "values": {"refractive_index_at_long_wavelengths": 1.92, "electronic_permittivity": 3.67, "refractive_index_at_589_nm": 1.98, "refractive_index_at_589_nm_by_polarisation": {"across c": 1.82, "along c": 2.26}, "birefringence_at_long_wavelengths": 0.387, "birefringence_at_589_nm": 0.439, "abbe_number": 21, "onset_of_direct_absorption_at_1_per_μm_eV": 4.09, "onset_above_band_gap_eV": 0.61, "onset_of_direct_absorption_at_10_per_μm_eV": 5.04, "direct_absorption_at_589_nm_per_μm": 0, "efficiency_of_an_ideal_solar_cell_0.5_μm_thick_by_direct_absorption_percent": 0.1}, "structure": {"cell": {"a": 4.64, "c": 25.217}, "sites": [["Na", "3a", 0, 0, 0], ["Au", "3b", 0, 0, 0.5], ["I", "6c", 0, 0, 0.3988]], "relaxed_in": "r²SCAN+rVV10", "starting_structure": "a calculated one from the Alexandria database"}, "ground_state": {"method": "r²SCAN+rVV10", "program": "dft", "energy_above_hull_meV_per_atom": 126, "magnetic_order": "none"}, "notes_on_the_results": {"notes": ["Every transition is moved up by 0.73 eV, which makes the least direct gap 3.79 eV, as in HSE06. The band gap in HSE06 is 3.49 eV, and without phonons nothing is absorbed between the two.", "The transition across r²SCAN+rVV10's least direct gap, at Γ, is forbidden or nearly so: its Kane energy 2|p|²/m is under 0.01 eV. The first transition at that point whose mean Kane energy is 1 eV or more lies 0.50 eV higher.", "Direct absorption that is under 1 per μm, but can still matter in a thick piece, begins at the least direct gap of 3.79 eV.", "Some polarisation reaches 1 per μm at 4.05 eV, and at 4.14 eV all of them do, a spread of 0.09 eV. By axis, it is first reached at 4.05 eV across c and 4.14 eV along c.", "Up to 11 eV, the mean ε₂, smoothed by 0.1 eV, has peaks of 5.9 at 5.5 eV, 5.7 at 6.3 eV and 5.3 at 8.0 eV.", "Spin–orbit coupling, which is left out, narrows the least direct gap by 0.37 eV, and may move the onsets by as much. A solar cell's efficiency could be far from this one."]}, "run_times": {"this_property": ["HSE06 single point with band energies (4 atoms, 64 k-points, bands at 1 k-point): 10 s on 16 vCPUs (Intel Xeon).", "r²SCAN+rVV10 single point with independent-particle optics (4 atoms, 108 k-points, 58 bands, k·p interpolation between the k-points): 49 s on 4 vCPUs (Intel Xeon).", "r²SCAN+rVV10 single point with independent-particle optics (4 atoms, 108 k-points, 1 k-point for the optics, 11 empty bands): 16 s on 4 vCPUs (Intel Xeon).", "Together these used 7.0 vCPU-minutes."]}}